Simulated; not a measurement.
{"formula": "Cr", "space_group": "Im-3m", "property": "the elastic constants, and the bulk, shear and Young's moduli", "method": {"name": "small strains, starting from the crystal as relaxed in PBE", "program": "our DFT code", "run_in": "PBE", "as_run": ["Our DFT code strained the relaxed crystal, in PBE."], "in_general": "The cell is strained slightly along each independent direction, its atoms are relaxed, and the elastic constants are read from the stresses, in the ground state's own method and magnetic order. The moduli are Hill's means for a dense polycrystal at 0 K. They say how a perfect crystal gives at first, and nothing of when it yields or breaks. Our DFT code, VASP or ABINIT gives the forces and stresses, and our own scripts fit the constants to them. Outside our DFT code they also relax the atoms, and they correct VASP's stress for its cutoff."}, "notes": ["Our DFT code strained the relaxed crystal, in PBE."], "structure": {"cell": {"a": 2.866}, "sites": [["Cr", "2a", 0, 0, 0]], "relaxed_in": "PBE", "starting_structure": "a measured one from the Crystallography Open Database"}, "values": {"bulk_modulus_in_GPa": 186, "shear_modulus_in_GPa": 127, "Young's_modulus_in_GPa": 311}, "notes_on_the_results": {"notes": ["Elastic constants in GPa (atoms relaxed under strains of about 2%): C₁₁ = 437, C₁₂ = 60.8, C₄₄ = 97.6.", "A polycrystal, by Hill's mean: bulk modulus 186 GPa, shear modulus 127 GPa, Young's modulus 311 GPa, Poisson's ratio 0.22."]}, "run_times": {"this_calculation": ["Our DFT code, PBE relaxation in a fixed cell for the elastic constants, 2 runs (2 atoms, 28×28×28 k-mesh, spin-polarised, 1 step): 12 to 27 s each on 16 vCPUs (AMD EPYC).", "Our DFT code, PBE relaxation in a fixed cell for the elastic constants (2 atoms, 28×28×28 k-mesh, spin-polarised, 1 step): 8 s on 4 vCPUs (AMD EPYC).", "Together these used 11 vCPU-minutes."]}}